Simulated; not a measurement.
{"formula": "Mn3Al10", "space_group": "P6_3/mmc", "property": "dilute substitutional solute", "of": {"solute": "Ru"}, "method": {"name": "r²SCAN supercell, relaxed in a fixed cell and corrected for its strain", "program": "dft", "known_error": "In pure non-magnetic metals, plain r²SCAN missed 22 measured heats of solution by 0.13 eV on average and up to 0.5, 32 changes of volume by 0.6 Å³ and up to 3.8, with transition metals' the worst, and 18 bindings with a vacancy by 0.07 eV and up to 0.2, and all three heats at saturation were 0.3 to 0.7 eV too high; no compound was checked; no magnet was checked in this functional."}, "notes": ["One atom of Ru took the place of one of Mn or Al in an antiferromagnetic supercell of 78 atoms that repeats every 10.9 Å, and the atoms were relaxed in the fixed cell. Each of four unlike sites was calculated.", "An element's sites are numbered in the order in which the structure lists them.", "The remaining notes are on the crystal's structure and ground state.", "r²SCAN can give a metal moments that are too large, or that the real one lacks, and can choose the wrong order."], "structure": {"cell": {"a": 7.517, "c": 7.864}, "sites": [["Mn", "6h", 0.1173, 0.2346, 0.25], ["Al", "2a", 0, 0, 0], ["Al", "6h", 0.4574, 0.9148, 0.25], ["Al", "12k", 0.2041, 0.4082, 0.5632]], "relaxed_in": "r²SCAN", "starting_structure": "a calculated one from the Materials Project"}, "values": {"replaces": "Mn", "heat_of_solution_from_its_element_eV": -2.06, "chemical_potential_of_the_replaced_atom_for_that_heat_from_its_element_eV": -0.93, "heat_of_solution_at_saturation_eV": 0.36, "change_of_volume_Å3_per_solute_atom": 2.2, "solute_moment_μB": 0.2}, "ground_state": {"method": "r²SCAN", "program": "dft", "energy_above_hull_meV_per_atom": 0, "magnetic_order": "antiferromagnetic"}, "notes_on_the_results": {"notes": ["Its heat of solution on Mn is −2.06 eV, counted from hcp Ru (space group P6_3/mmc), so dissolving it gives off heat. That is for the growth of the host that favours the solute most, with a chemical potential, counted from the element at 0 K, of −0.93 eV for Mn, in equilibrium with elemental Al. The heat would be −0.80 eV on Al2, −0.68 eV on Al3 and 0.21 eV on Al1, in the growth that favours each. So those differences needn't be site preferences. The Ru prefers the site of Mn to that of Al2 by 1.36 eV where the host is grown poorest in Mn, and the site of Mn to that of Al2 by 0.91 eV where it is poorest in Al. At saturation the heat on Mn is 0.36 eV, with chemical potentials, counted from the elements at 0 K, of −2.42 eV for Ru and −0.92 eV for Mn, in equilibrium with solid RuAl₆ from the Materials Project and solid Ru₄Al₁₃. The higher the heat at saturation, the less dissolves.", "With the Ru on Mn, relaxing moves the nearest atoms: 10 Al by under 0.01 Å on average; 2 Mn by 0.06 Å outwards. The Ru ends 0.11 Å off the site, and as nearest neighbours has 10 Al at 2.41 to 2.73 Å and 2 Mn at 2.80 Å. By the cell's stress and the host's bulk modulus, each atom of Ru would swell the crystal by 2.2 Å³, or 15% of a mean atom's volume. The Ru has a moment of 0.20 μB. A real solute's may fluctuate or be screened, which this calculation can't show, and its size and heat depend on it. The cell has a net moment of 1.96 μB, against the solute's.", "On Al2 the Ru would change the volume by −2.8 Å³, has a moment of 0.30 μB, and has 2 Mn at 2.57 Å and 10 Al at 2.69 to 2.86 Å. On Al3 it would change the volume by −3.0 Å³, has next to no moment, and has 10 Al at 2.67 to 2.83 Å and 3 Mn at 2.77 to 2.88 Å. On Al1 it would change the volume by +5.4 Å³, has next to no moment, and has 6 Mn at 2.52 Å and 6 Al at 2.66 Å.", "No site between the atoms was calculated. Each cell was relaxed again after the Ru had been pushed 0.3 Å off its place, so that no symmetry could hold it. That gained no more than 0.02 eV. A lower form may still have been missed. Zero-point motion and the entropy of vibrations are left out."]}, "run_times": {"this_property": ["Choice of a supercell: 2 s on 16 vCPUs (AMD EPYC).", "r²SCAN single point (26 atoms, 525 k-points, spin-polarised): 10 s on one H100 GPU.", "r²SCAN single point, 14 runs (spin-polarised): from 49 s (78 atoms, 3×3×3 k-mesh) to 10 min (78 atoms, 175 k-points) on 16 vCPUs (AMD EPYC), summing to 40 min.", "r²SCAN relaxation in a fixed cell, 12 runs (78 atoms, 3×3×3 k-mesh, spin-polarised): from 62 s (4 steps) to 3.3 min (5 steps) on 16 vCPUs, summing to 27 min.", "Together these used 18 vCPU-hours and 10 s of an H100.", "Its runs, timed or not, include those on the perfect crystal, but not any shared ones behind its elements' energies and its competing phases."]}}